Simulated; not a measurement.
{"formula": "BaAg2CuF6", "space_group": "P2_1/c", "property": "a calculation that gave no result", "of": {"calculation": "magnetocrystalline anisotropy", "settings": {"functional": "r2SCAN", "self-consistent": false}}, "method": {"name": "magnetocrystalline anisotropy, for the crystal as relaxed in r²SCAN+U (U = 3 eV on Cu)", "program": "dft"}, "notes": ["The remaining notes are on the crystal's structure and ground state.", "In our tests on five chlorides and bromides, the gap in r²SCAN with a U was up to 1.5 eV too narrow. We have tested no fluoride, whose gap may be several eV too narrow.", "r²SCAN+U can choose the wrong magnetic order, or give one to a crystal that really has none.", "Where Cu is beyond divalent, the gap and the moments can be false: r²SCAN with a U gave both to LaCuO₃, whose films are paramagnetic metals (Wang et al., arXiv:2504.07369, 2025)."], "caution": "The crystal's structure or ground state is in some doubt; see the notes after the results.", "structure": {"cell": {"a": 5.97, "b": 5.945, "c": 10.017, "beta": 118.96}, "sites": [["Ag", "4e", 0.2853, 0.0502, 0.7622], ["Ba", "2a", 0, 0, 0], ["Cu", "2d", 0.5, 0, 0.5], ["F", "4e", 0.1147, 0.1026, 0.2797], ["F", "4e", 0.3293, 0.6826, 0.0785], ["F", "4e", 0.4235, 0.2377, 0.0859]], "relaxed_in": "r²SCAN+U (U = 3 eV on Cu)", "starting_structure": "a calculated one from the Alexandria database"}, "ground_state": {"method": "r²SCAN+U", "program": "dft", "energy_above_hull_meV_per_atom": 79, "magnetic_order": "ferromagnetic", "kind_of_order_is_decided_in_this_method": false}, "notes_on_the_results": {"notes": ["The anisotropy is not settled, since second variation couldn't be solved, and self-consistent runs alone aren't made for an order of so low a symmetry. The finest k-mesh has 32 points, with a smearing of 0.05 eV.", "The remaining notes are on the crystal's structure and ground state.", "The magnetic order is undecided, since the lowest states are too close to rank with confidence."]}, "run_times": {"this_calculation": ["r²SCAN single point with force-theorem magnetic anisotropy, stopped by an error (20 atoms, 32 k-points, spin-polarised): 40 s on 16 vCPUs (AMD EPYC).", "r²SCAN single point (20 atoms, 32 k-points, spin-polarised): 56 s on 4 vCPUs (AMD EPYC).", "pymatgen, Ewald sums of magnetic dipoles: 2 s on 4 vCPUs (AMD EPYC).", "Together these used 15 vCPU-minutes."]}}